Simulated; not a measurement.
{"material": "amorphous B₄₀H₃₁N₂₉ at 2.009 g/cm³", "nominal_atomic_percent": {"B": 40.0, "H": 31.0, "N": 29.0}, "how_its_cells_were_made": "Learned potentials (NEPs) cooled 6 melts of about 128 atoms (starting temperature 3300 to 3800 K) at 7.2 to 120 K/ps, at the stated density. Of several coolings of each, the amorphous one of lowest energy was annealed by the learned potential PET-MAD. The amorphous ones were 6 from NEP89. VASP, in r²SCAN+rVV10 without spin, then relaxed each glass's atoms at 0 K. Springs hindered gas molecules from forming while it was hot. The density is an input. So fast a quench leaves far more dangling bonds than a real film has, and the composition may really crystallise or unmix.", "cell": "Number 1 of 6. One cell's values scatter about the glass's.", "atoms_in_the_cell": {"B": 51, "H": 40, "N": 37}, "structure": {"method": "A learned potential's quench, last relaxed in r²SCAN+rVV10 by our DFT code.", "cubic_cell_side_angstrom": 9.717, "positions_angstrom": {"B": [[1.74, 7.34, 2.41], [3.6, 6.98, 6.2], [1.7, 7.84, 4.79], [2.66, 0.81, 1.66], [2.44, 0.63, 3.41], [4.61, 2.41, 3.21], [2.25, 9.35, 0.41], [2.8, 3.43, 7.35], [5.2, 5.7, 0.13], [9.21, 3.13, 5.11], [3.95, 7.47, 1.32], [3.29, 6.95, 8.74], [7.14, 4.3, 6.22], [3.59, 3.52, 2.31], [7.43, 5.1, 3.82], [4.06, 0.78, 2.8], [3.76, 7.04, 3.75], [9.24, 7.04, 3.51], [3.59, 1.53, 4.36], [9.53, 4.53, 3.82], [6.34, 8.55, 5.11], [1.03, 1.88, 6.69], [5.43, 5.74, 5.05], [1.13, 5.69, 8.4], [6.94, 4.25, 1.45], [8.26, 2.49, 2.68], [4.48, 9.1, 9.09], [1.92, 2.13, 4.17], [2.68, 0.97, 8.14], [8.68, 9.54, 3.53], [3.3, 3.25, 4.06], [8.56, 2.64, 7.5], [4.82, 5.22, 7.46], [2.43, 2.59, 1.37], [5.33, 3.13, 7.42], [1.44, 1.76, 2.52], [6.63, 0.42, 5.64], [5.55, 5.96, 2.55], [1.11, 7.13, 0.87], [4.06, 2.0, 1.55], [8.0, 9.39, 5.08], [1.99, 3.34, 2.9], [0.37, 1.08, 8.89], [8.19, 7.77, 1.34], [1.49, 7.69, 7.07], [7.16, 9.41, 9.2], [8.53, 0.53, 1.16], [8.31, 2.52, 0.22], [6.62, 8.37, 7.68], [6.57, 3.73, 8.67], [8.85, 5.86, 0.05]], "H": [[3.98, 1.1, 5.39], [3.47, 4.14, 4.84], [7.38, 7.87, 3.24], [1.24, 8.48, 0.64], [3.89, 4.59, 1.92], [8.46, 8.62, 5.87], [0.33, 4.29, 5.02], [9.2, 4.28, 8.52], [0.3, 1.67, 2.37], [0.23, 1.19, 4.97], [6.1, 1.33, 5.12], [2.46, 5.51, 0.34], [6.94, 7.22, 7.51], [5.69, 2.66, 8.59], [7.03, 0.83, 2.57], [0.54, 4.17, 0.02], [5.6, 2.24, 6.69], [5.76, 2.65, 3.44], [7.72, 5.73, 9.46], [7.73, 8.97, 7.97], [2.23, 5.25, 6.59], [9.29, 6.85, 7.37], [5.95, 7.76, 9.62], [2.01, 9.36, 3.85], [7.87, 0.7, 5.95], [5.51, 8.74, 4.29], [5.25, 3.71, 0.54], [4.94, 9.25, 6.64], [1.99, 3.04, 0.34], [4.87, 1.96, 0.67], [0.14, 9.67, 3.42], [0.91, 4.36, 6.78], [4.84, 9.59, 2.73], [6.86, 7.49, 5.14], [4.75, 1.04, 7.86], [7.21, 7.11, 1.24], [0.15, 8.66, 5.85], [0.7, 4.79, 1.99], [1.56, 5.38, 3.2], [6.96, 0.83, 8.92]], "N": [[8.75, 5.76, 3.84], [0.7, 2.08, 5.23], [9.68, 1.72, 7.62], [8.62, 3.3, 3.78], [4.5, 6.03, 8.71], [0.96, 7.36, 3.61], [9.24, 1.43, 0.3], [0.54, 6.82, 7.66], [4.08, 3.85, 7.5], [8.04, 9.07, 0.6], [7.85, 3.01, 8.69], [3.17, 7.45, 2.5], [5.86, 8.59, 9.04], [3.51, 8.3, 0.12], [8.33, 8.08, 2.94], [3.04, 7.33, 4.92], [6.69, 5.07, 2.55], [1.15, 8.5, 5.93], [5.05, 6.52, 1.3], [0.08, 4.85, 9.12], [2.35, 2.06, 7.22], [6.67, 4.96, 5.06], [6.0, 4.37, 0.26], [1.63, 0.36, 8.91], [1.78, 4.62, 7.25], [4.98, 6.3, 3.79], [8.05, 0.97, 2.56], [4.04, 0.52, 8.35], [1.05, 4.54, 2.91], [2.03, 6.26, 9.51], [7.86, 3.14, 1.44], [8.33, 3.4, 6.29], [2.89, 7.4, 7.39], [9.36, 6.89, 0.78], [6.27, 4.44, 7.41], [4.67, 6.03, 6.23], [5.94, 9.11, 6.53]]}}, "density": {"method": "It's an input.", "g_per_cm3": 2.01}, "pressure": {"method": "The static pressure at that density, in r²SCAN+rVV10 by our DFT code.", "known_error": "It was within 1.5 GPa of VASP's in 19 films. It depends on the quench, and isn't a prediction of a deposited film's stress.", "gpa": 4.4}, "thermal_conductivity": {"method": "Calculated by the harmonic theory of Allen and Feldman, in r²SCAN+rVV10 without spin, by our plane-wave PAW DFT code. That relaxed the cell's atoms again at its volume, to 0.003 eV/Å, and found its force constants by perturbation theory, at 500 eV and the k-point (¼, ¼, ¼). They were interpolated to 4×4×4 wavevectors, with the long-ranged forces of the Born charges. A mode's diffusivity sums its couplings to the others by the heat flux, and we gave that sum's delta function a Gaussian's standard deviation of 2.3 meV, which is four spacings of the lower half of the modes. The modes have Bose–Einstein statistics, and the structure is frozen at every temperature. Anharmonicity, the long free paths of sound waves, any electrons' heat and a film's interfaces are left out.", "known_error": "It failed its check, and can read far too low. For 17 films of silicon nitride, silicon and carbon at room temperature, it gave a median 0.7 of the measured value, and 0.4 to 1.0 for eight in ten. It told them apart no better than one constant does. Hydrogenated silicon came out at a third of the measured value, and a bulk diamond-like carbon at under a tenth. Three carbon films read 0.8 to 1.5 at room temperature, and 0.4 to 0.9 at 100 K.", "cautions": ["Some of these results are doubtful; see the notes after them."], "at_300_k_w_per_m_k": 1.16, "along_x_y_and_z_at_300_k_w_per_m_k": [1.18, 0.863, 1.45], "by_temperature_w_per_m_k": {"100 K": 0.369, "150 K": 0.595, "200 K": 0.808, "250 K": 0.999, "300 K": 1.16, "400 K": 1.42, "500 K": 1.6, "600 K": 1.73}, "notes_on_the_results": {"cautions": ["In this cell, halving or doubling the Gaussian changes the value at 100 K by 13%."]}}, "dielectric_response": {"method": "Perturbation theory in r²SCAN+rVV10 by our DFT code, on a shifted 2×2×2 mesh, with the ions' part from the harmonic modes at Γ. One soft mode can dominate that part in a cell.", "known_error": "These weren't checked against measurements, and defect levels in a quenched cell's gap can inflate them. In 16 cells the electronic constant was a median 7% above that of a method in VASP, and the static one 11%.", "electronic_dielectric_constant": 3.89, "static_dielectric_constant": 5.77, "mean_born_charges_e": {"B": 1.4, "H": -0.03, "N": -1.89}}, "run_times": ["r²SCAN+rVV10 relaxation, perturbation theory with a field and Allen–Feldman sums in our DFT code (128 atoms): 539 s on 16 vCPUs (AMD EPYC)."]}